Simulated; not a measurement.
{"property": "migration barrier of a dopant or an impurity", "host": "HfO2", "host_structure": "monoclinic", "guest": "Mn", "defect": "interstitial Mn", "charge": 2, "unpaired_electrons": 3, "choice_of_charge": "A rough first look in r²SCAN tried the charges +3, +2, +1 and 0. This one was taken as the lowest of those over part of the gap. It needn't be the stable one at a given Fermi level.", "definition": "The highest point of the lowest path that was found on which the guest can travel without end in at least one direction, counted from the defect's lowest form (a form is a relaxed local minimum), at a fixed charge and spin. As for diffusion in equilibrium, the path needn't pass through that form, though a guest that starts there has to get out of it first. The guest may take a host atom's site while that atom stays beside it (within 3.3 Å for the lowest form, unless the path has a lower one, and about 4.7 Å on the way, or 0.3 Å more in the larger cell). It leaves out the energy to form the defect, and any trapping at others.", "method": "Plane-wave PAW DFT in our DFT code, on the host's r²SCAN lattice, with the supercell fixed and all atoms free. Forms were relaxed from many starts and joined by climbing-image elastic bands, in r²SCAN at 420 eV, in 96 sites with one mean-value k-point. The search then went on from its low forms and hops in 240 sites with the Γ point. In all it took 316 relaxations and 208 bands in r²SCAN. r²SCAN's barrier is from single points on the deciding structures, at 520 eV with one mean-value k-point. HSE06's adds to each of those the change from r²SCAN to HSE06 in the 96-site cell, where both relaxed the forms and the bands. HSE06 had no search of its own. The number of unpaired electrons was held, and a path on which it changes could be lower. A charged cell has a uniform background, and no correction, which would nearly cancel in a barrier. There is no zero-point, thermal, spin–orbit or added dispersion term.", "known_errors": "Against measured barriers of interstitials, r²SCAN missed 13 in covalent semiconductors, mostly silicon, by 0.11 eV on average (at worst 0.75 too low); 5 of H, Li and He in TiO₂, SnO₂ and In₂O₃ by 0.42 eV on average (at worst 1.15 too low); and 10 loosely measured ones, most in nitrides, by 0.43 eV on average (at worst 1.15 too low). HSE06 did about as well. None was of a halogen or in HfO₂, ZrO₂ or Al₂O₃, and a measured barrier can include trapping or be along a harder direction. The search can miss a lower form or path. A second one, with other random starts and twice the effort, moved 3 of 97 barriers by over 0.1 eV. VASP, on the same structures, came within 0.02 eV of 18 r²SCAN barriers of closed-shell defects in hosts with a gap, on average, and 0.11 at worst.", "doubts": ["Some of these results are doubtful; see the notes after them."], "migration_barrier_eV": {"r2SCAN": 3.37, "HSE06": 3.53}, "r2SCAN_barrier_is_for_travel": "along [1 0 1]", "directions": {"about": "These are r²SCAN's as relaxed, and those by extent count from form A. Directions and planes are in the conventional cell, and stand for their equivalents, which together may span more dimensions than one path does. All but the lowest had a lighter search, and so are upper bounds.", "r2SCAN_barriers_by_extent_of_travel_eV": {"along [1 0 1]": 3.38, "in all three dimensions": 3.64}}, "path": {"about": "Structures and energies here are r²SCAN's as relaxed, before the final single points, and energies count from form A. A letter stands for all of a form's copies by symmetry, and a hop may be taken either way. Up to five of the lowest forms are listed, with those on the path. Other atoms than those named may lie well off their sites.", "forms": {"A": {"r2SCAN_energy_eV": 0.0, "is": "Mn between the sites. Nearest to the guest are 4 O at 1.88 to 1.90 Å."}, "B": {"r2SCAN_energy_eV": 1.62, "is": "Mn between the sites. Nearest to the guest are 5 O at 1.86 to 2.20 Å."}, "C": {"r2SCAN_energy_eV": 1.98, "is": "Mn between the sites. Nearest to the guest are 5 O at 1.87 to 2.02 Å."}, "D": {"r2SCAN_energy_eV": 1.99, "is": "Mn between the sites, with a displaced Hf atom 2.6 Å from it. Nearest to the guest are 4 O at 1.81 to 2.04 Å."}, "E": {"r2SCAN_energy_eV": 2.21, "is": "Mn between the sites. Nearest to the guest are 4 O at 1.87 to 1.94 Å."}, "F": {"r2SCAN_energy_eV": 2.73, "is": "Mn between the sites, with a displaced Hf atom 2.5 Å from it. Nearest to the guest are 4 O at 1.84 to 1.97 Å."}}, "hops": [{"hop": 1, "between": ["A", "F"], "largest_moves": "Mn by 2.8 Å and Hf by 1.6 Å", "r2SCAN_energies_along_it_eV": [0.0, 1.06, 1.69, 3.0, 3.38, 3.01, 2.73], "is_the_highest": true, "its_moments_or_occupations_change_on_the_way": true}, {"hop": 2, "between": ["D", "F"], "largest_moves": "Mn by 1.6 Å", "r2SCAN_energies_along_it_eV": [1.99, 2.42, 3.15, 2.85, 2.73]}, {"hop": 3, "between": ["D", "B"], "largest_moves": "Mn by 1.9 Å and Hf by 1.5 Å", "r2SCAN_energies_along_it_eV": [1.99, 2.44, 3.06, 2.63, 2.27, 1.62]}, {"hop": 4, "between": ["A", "B"], "largest_moves": "Mn by 1.3 Å", "r2SCAN_energies_along_it_eV": [0.0, 0.29, 1.36, 1.4, 1.62]}], "a_sequence_of_hops_that_repeats": [1, 2, 3, 4], "at_the_highest_saddle": "Nearest to the guest are 5 O at 1.82 to 2.12 Å."}, "other_spins_with_energies_over_this_lowest_form": [{"unpaired_electrons": 1, "lowest_form_eV": {"r2SCAN_in_the_smaller_cell": 0.79}, "top_of_its_path_eV": {"r2SCAN_in_the_smaller_cell": 3.95}}, {"unpaired_electrons": 5, "lowest_form_eV": {"r2SCAN": 0.56, "HSE06": 0.29}, "top_of_its_path_eV": {"r2SCAN": 2.97, "HSE06": 2.69}}], "r2SCAN_as_relaxed_by_sites_in_the_supercell_eV": {"96": 3.4, "240": 3.38, "96, for the larger cell's form and saddle": 3.4}, "structures": {"about": "The cells are the host's r²SCAN ones. The atoms are those within 4.5 Å of the guest, in Å from it, as r²SCAN relaxed them. The saddle needn't lie beside the lowest form.", "space_group": "P2_1/c (14)", "conventional_cell_ang": [[5.114, 0.0, 0.0], [0.0, 5.182, 0.0], [-0.871, 0.0, 5.223]], "supercell_ang": [[-3.373, 10.363, -10.446], [3.373, 10.363, 10.446], [14.471, 0.0, 5.223]], "lowest_form": ["Mn 0.00 0.00 0.00", "O -0.04 -0.82 -1.70", "O 0.04 0.82 1.70", "O -0.47 -1.66 0.81", "O 0.47 1.66 -0.81", "Hf -1.89 -0.22 1.66", "Hf 1.89 0.22 -1.66", "O 2.33 -1.26 -0.14", "O -2.33 1.26 0.14", "Hf -1.30 -2.46 -1.09", "Hf 1.30 2.46 1.09", "O -2.82 -1.27 -0.07", "O 2.83 1.27 0.07", "Hf 1.28 -2.84 1.09", "Hf -1.28 2.84 -1.09", "O -1.86 1.33 -2.47", "O 1.86 -1.33 2.48", "O 0.48 -3.44 -0.81", "O -0.48 3.44 0.81", "O -0.96 -0.86 3.42", "O 0.97 0.86 -3.42", "Hf -3.47 0.22 -1.51", "Hf 3.47 -0.21 1.51", "Hf -0.80 -0.19 -3.70", "Hf 0.80 0.19 3.70", "O -2.33 -1.35 -2.69", "O 2.33 1.35 2.69", "O -2.78 1.33 2.76", "O 2.78 -1.32 -2.76", "O -3.33 -1.38 2.56", "O 3.34 1.39 -2.56"], "highest_saddle": ["Mn 0.00 0.00 0.00", "O -0.27 -1.30 1.23", "O 0.35 -1.15 -1.44", "O 0.82 1.32 -1.18", "O 0.31 1.42 1.42", "O -1.83 0.96 0.44", "Hf 2.41 0.16 -0.33", "Hf -0.74 2.63 -0.23", "Hf -1.19 0.34 2.51", "Hf -0.70 -2.81 -0.25", "O -2.39 -1.62 -0.52", "Hf -0.30 0.34 -2.96", "O 2.36 -0.74 1.84", "O -1.41 1.87 -2.15", "O 2.79 -1.73 -0.59", "Hf -3.59 -0.12 0.19", "O -2.89 -0.70 2.13", "Hf 1.21 -2.16 2.71", "O 3.31 1.41 0.81", "O -1.98 -0.76 -3.15", "Hf 2.00 -2.36 -2.46", "O -0.42 -1.13 3.80", "O 0.50 -3.72 1.38", "O 0.91 -3.83 -1.24", "O 0.00 3.98 1.17", "O 3.47 1.49 -1.80", "Hf 1.12 2.89 2.83", "O -1.43 -3.38 -2.14", "O 0.43 4.01 -1.45", "O 1.32 1.46 -3.81", "O 0.00 1.38 4.06", "Hf 1.98 2.95 -2.42", "O -2.31 1.87 3.12", "O 0.84 -1.24 -4.04", "O -2.43 3.58 -0.51", "O 3.13 -0.77 -3.09"]}, "notes_on_the_results": {"doubts": ["If the spin changes on the way, to 5 unpaired electrons, the barrier in r²SCAN could be as low as 2.97 eV. The crossing between the spins wasn't calculated.", "If the spin changes on the way, to 5 unpaired electrons, the barrier in HSE06 could be as low as 2.69 eV. The crossing between the spins wasn't calculated."]}, "warnings_in_any_run_including_those_set_aside": {"cutoff_below_recommended": "The cutoff of 420 eV is below the recommended 500 eV.", "changed_orbitals": "An atom's p, d or f electrons moved to other orbitals or atoms between two SCF runs.", "changed_spin": "The magnetic moment of an atom or the cell changed by 0.4 Bohr magnetons between two SCF runs.", "neb_electronic_states": "The barrier may be based on energies from two different electronic states.", "band_order_not_read": "Two electronic states cross at the path's highest point.", "neb_end_point": "The last end point is at least 2.071 eV higher than another geometry on the same side of the energy maximum, so the barrier from this end point is underestimated.", "barrier_in_doubt": "The path is highest at an end point, so it has no barrier, to the accuracy of force_tolerance."}, "run_times": ["a first look at one charge, with several r²SCAN relaxations side by side, in our DFT code (97 atoms): 1,090 s on 16 vCPUs (AMD EPYC).", "a stretch of the search, which is many r²SCAN relaxations and elastic bands, in our DFT code, 24 runs (97 to 241 atoms): 824 to 8,608 s each on 16 vCPUs (AMD EPYC, Intel Xeon).", "r²SCAN single point, in our DFT code, 10 runs (97 atoms): 29 to 82 s each on 16 vCPUs (AMD EPYC, Intel Xeon).", "r²SCAN single point, at the higher cutoff and on the finer mesh, in our DFT code, 7 runs (241 atoms): 234 to 428 s each on 16 vCPUs (AMD EPYC, Intel Xeon).", "relaxations in r²SCAN and then in HSE06, in our DFT code, 2 runs (97 atoms): 355 to 486 s each on 16 vCPUs (AMD EPYC, Intel Xeon).", "elastic bands in r²SCAN and then in HSE06, with their ends' relaxations, in our DFT code, 5 runs (97 atoms): 1,454 to 4,476 s each on 16 vCPUs (AMD EPYC, Intel Xeon).", "HSE06 single point, in our DFT code, 2 runs (97 atoms): 261 to 339 s each on 16 vCPUs (AMD EPYC, Intel Xeon)."]}